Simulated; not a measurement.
{"formula": "HgGa2S4", "space_group": "I-4", "property": "the gap in a hybrid that is tuned to an exact condition in this crystal", "method": {"name": "an optimally tuned hybrid, starting from the crystal as relaxed in r²SCAN", "program": "Our DFT code; Quantum ESPRESSO 7.5 and the patched development version 8.0dev_s227 for the tuning; Wannier90 4.0.3", "run_in": "an optimally tuned hybrid with spin–orbit coupling", "in_general": "It is a PBE-based variant of Wing et al.'s hybrid (arXiv:2012.03278). Exact exchange has a share 1/ε∞ at long range. At short range it is tuned until removing an electron from a valence Wannier function costs its level's depth. Elements beyond Ni bring spin–orbit coupling. On 16 simple solids' measured cells, ours missed measured gaps by 0.13 eV on average, 0.4 at worst, allowing for omitted zero-point motion. Quantum ESPRESSO gives the energies, Wannier90 the function, pydefect the images' term and our DFT code the bands. Our own scripts find the share and the function's level and spread, and take spin–orbit coupling and off-mesh edges from a simpler hybrid.", "caveats": ["With r²SCAN's permittivity in place of a hybrid's, this version's gaps lay 0.1 eV under the published method's on average in 16 solids, and 0.3 eV under at most."]}, "notes": ["The crystal as relaxed in r²SCAN was calculated, with no atom moved, in a hybrid based on PBE whose share of exact exchange changes smoothly with the distance between electrons, from one value to another, and is half-way at 1.3 Å. That distance, set by a range parameter of 0.2 per bohr, is held fixed. Quantum ESPRESSO and Wannier90 tuned the share, and our DFT code gave the bands.", "None of the solids behind this hybrid's stated error has an element beyond Ba, so its error here may be larger."], "structure": {"cell": {"a": 5.588, "c": 10.26}, "sites": [["Hg", "2a", 0, 0, 0], ["Ga", "2b", 0, 0, 0.5], ["Ga", "2c", 0, 0.5, 0.25], ["S", "8g", 0.2306, 0.2269, 0.6365]], "relaxed_in": "r²SCAN", "starting_structure": "a measured one from the Crystallography Open Database"}, "values": {"band_gap_by_the_optimally_tuned_hybrid_in_eV": 2.98, "excess_of_the_least_direct_gap_over_the_band_gap_by_the_optimally_tuned_hybrid_in_eV": 0, "tuned_share_of_exact_exchange_at_short_range_in_%": 26.1, "spread_of_the_Wannier_function_that_it's_tuned_on_in_Å²": 2.37}, "notes_on_the_results": {"notes": ["At long range the share is 16.5%, the inverse of the electronic permittivity, which by perturbation theory in r²SCAN is 6.06, the mean of the principal values 5.85, 6.17 and 6.17.", "The share at short range was tuned on a Wannier function of the topmost isolated valence bands (17 per formula unit). Of the functions nearest to S, which make up 94% of the levels near the valence top, it had the highest mean level in a first trial. Its centre is at S, and its spread is 2.37 Å².", "In exact theory, taking an electron out of the highest filled level costs just that level's depth. A solid's bands are too spread out to show whether a hybrid obeys this, so it is asked of the function. In a cell of 35 atoms, with 0.37 eV added for the hole's periodic images, taking the electron out cost 0.06 eV more than the depth at a share of 23%, and 0.02 eV less than the depth at a share of 27%. A straight line through those gives the tuned share, 26.1%. An error of a tenth in the images' term would move that by 1.8 points.", "Band gap in the tuned hybrid, with spin–orbit coupling: 2.98 eV, direct, at Γ. Without the coupling the band gap is 3.01 eV."]}, "run_times": {"this_calculation": ["Our DFT code, r²SCAN DFPT permittivity and Born charges with their ground state (7 atoms, 5×5×5 k-mesh, 5×5×5 k-mesh for the density and further k-points of its own for the field's response): 23 s on 16 vCPUs (AMD EPYC).", "pydefect, image-charge correction: 2 s on 4 vCPUs (Intel Xeon).", "Our DFT code, PBE-based global hybrid single point with band energies (7 atoms, 4×4×4 k-mesh, bands at 1 k-point): 34 s on 16 vCPUs (AMD EPYC).", "Our DFT code, range-separated hybrid single point (7 atoms, 4×4×4 k-mesh): 25 s on 16 vCPUs (AMD EPYC).", "Our DFT code, r²SCAN+SOC single point with band energies (7 atoms, 36 k-points, with a search for the band edges over many further k-points): 13 s on 16 vCPUs (AMD EPYC).", "Our DFT code, PBE-based global hybrid+SOC single point (7 atoms, 4×4×4 k-mesh): 1.8 min on 16 vCPUs (AMD EPYC)."]}}